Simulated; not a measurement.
{"formula": "BiCuOTe", "space_group": "P4/nmm", "property": "barrier to an ion's migration", "of": {"ion": "Cu", "charge": 1, "mechanism": "interstitial", "path": "the easiest"}, "method": {"name": "HSE06 in a supercell, on paths from nudged elastic bands in the learned potential PET-MAD", "program": "The DFT code, with UPET 0.3.1 and ASE 3.30 for the paths", "known_error": "In our tests on 21 barriers of charged defects in insulators, nearly all of them vacancies, HSE06 missed the measured one by 0.16 eV on average and was too low in 17, where r²SCAN missed by 0.13 eV."}, "notes": ["The barrier is the least energy, above the lowest form of one isolated interstitial, at which the hops that were found join into an endless path. The energy to make the interstitial, its binding to other defects, and zero-point motion are left out.", "The supercell has 64 atoms and repeats every 11.4 Å, with the crystal's lattice held. The interstitial is made by adding Cu⁺, against a uniform background charge, so no polaron goes with it. The lattice is r²SCAN's, and HSE06's own could give another barrier. The potential has no notion of charge, so its own energies may be those of another charge.", "The potential's own figures, the hops' lengths and the size corrections come from structures that the learned potential PET-MAD relaxed and DFT didn't. The potential was trained on r²SCAN, and has no notion of charge.", "Each energy has its own size correction, for the strain between the defect and its periodic copies, which the potential finds in a cell of 320 atoms.", "HSE06 samples the supercell's whole zone with a mesh of 4 k-points.", "Fixed settings of the search for hops, unless a run says otherwise: BFGS relaxes the defect's forms to 0.015 eV/Å or for 150 steps, whichever comes first. Each hop is first relaxed halfway along, in up to 5 of the roomiest ways past the atoms in between. Only hops that may bear on a barrier, and a few more, get a band, by one of those ways. Another way gets one only if its middle lies below that band's top, so a lower way can be missed. A band starts with 5 to 9 images between its ends, and has springs of 1 eV/Å² and the improved tangent. FIRE moves it to 0.3 eV/Å or for 25 steps, and then, with its top image climbing and looser limits for the others, to 0.04 eV/Å or for 80 steps. A band that passes a resting place is split there. A top image that hasn't settled is then moved on its own, by BFGS. A hop is given up if its ends relax to other places, if over 0.12 eV/Å is left on its top image, or if an atom jumps over 2.2 Å between images. In a larger cell BFGS relaxes each form and saddle to 0.01 eV/Å or for 110 steps, with a saddle kept from moving along its unstable mode, or along its band if none is found. It counts as lost there if its fastest atom's distance to one of its 4 nearest neighbours changes by over 0.3 Å. Any band still running 120 minutes into the search is stopped, and so is any relaxation at 180 minutes.", "Fixed settings of the denser bands in PET-MAD: up to 12 hops that still have no saddle, and may decide the easiest path or the barrier that was asked for, get such bands from two starts, and keep the lower. Those have 7 to 35 images between their ends, whatever number the run has set, and springs of 5 eV/Å². FIRE moves them whole for up to 250 steps, and only then do their top images climb, by BFGS. They are given up 220 minutes into the search, and in this potential the search's other two limits on time are 180 minutes longer than usual.", "Fixed settings of DFT's correction of a hop: it takes up to 10 quasi-Newton steps, which start from the potential's force constants and move no atom over 0.2 Å. They end once the next is predicted to change the energy by under 0.02 eV, or 0.06 after the last that is allowed, and that change is added. A saddle whose first forces reach 0.15 eV/Å (rms) is also tested by a step off it, if any step is left. HSE06 takes its own such steps after the semilocal functional's, from that one's geometry and force constants wherever it has settled the cell.", "The values leave out spin–orbit coupling.", "The remaining notes are on the crystal's structure and ground state.", "r²SCAN puts Cu's and Ag's filled d levels too high, so such a compound's gap is typically 0.6 to 1.1 eV too narrow, and can close."], "caution": "Some of these results are doubtful; see the notes after them.", "values": {"barrier_eV": 0.07, "path_crosses_the_crystal": "in the ab plane", "hops_calculated_in_DFT": [{"between": "form A and form B", "length_Å": 1.6, "saddle_above_the_lowest_form_eV": 0.07}], "energy_above_the_lowest_form_eV": {"form A": 0.0, "form B": 0.0}, "neighbours_of_the_ion_that_moves_farthest": {"at_the_limiting_saddle": "3 Te at 2.50 to 2.61 Å, 1 more Te at 3.29 Å, 2 Bi at 3.56 to 4.12 Å, 3 Cu at 2.46 to 2.72 Å and 2 more Cu at 3.25 to 3.50 Å", "nearest_other_atom_there": "Cu at 3.63 Å", "nearest_Te_there_had_they_not_moved": "2.38 to 2.58 Å"}, "size_correction_in_the_barrier_eV": 0.0, "by_the_learned_potential_alone": {"barrier_eV": 0.06, "energies_along_the_limiting_hop_without_size_correction_eV": [0.0, 0.02, 0.05, 0.06, 0.06, 0.03, 0.01], "limiting_hop_bows_by_Å": 0.0}}, "structure": {"origin_choice": 2, "cell": {"a": 4.026, "c": 9.644}, "sites": [["Bi", "2c", 0.25, 0.25, 0.3741], ["Cu", "2a", 0.75, 0.25, 0], ["O", "2b", 0.75, 0.25, 0.5], ["Te", "2c", 0.25, 0.25, 0.8219]], "relaxed_in": "r²SCAN", "starting_structure": "a calculated one from the Materials Project"}, "ground_state": {"method": "r²SCAN", "program": "dft", "energy_above_hull_meV_per_atom": 24, "magnetic_order": "none"}, "notes_on_the_results": {"notes": ["As the potential relaxes it, without DFT, the interstitial can rest in several forms. Form A is a pair of Cu atoms 2.54 Å apart, in place of one on a site of Cu. Form B, which is as low, is at (0.25, 0.25, 0.11), with 1 Bi at 2.75 Å, 5 Te at 2.76 to 2.97 Å and 4 Cu at 2.45 Å.", "For comparison, r²SCAN by the DFT code puts the limiting saddle 0.10 eV above the same form of the interstitial, with the same correction for the cell's size, where HSE06 has 0.07.", "On the interstitial as r²SCAN had relaxed it, HSE06 found forces of 0.16 eV/Å (rms), and took 1 step, which moved atoms by up to 0.09 Å. On the saddle as r²SCAN had relaxed it, HSE06 found forces of 0.17 eV/Å (rms), and took 1 step, which moved atoms by up to 0.07 Å.", "In the supercell the potential has 0.06 eV for the saddle that limits its own easiest path, and on the same structures, with no atom moved, a second potential, PET-OMat, has 0.13 eV.", "The search follows a limited number of forms and hops, and can miss a lower path. Of 4 candidate hops, 2 were followed to a saddle, and 1 of those proved to be several hops in a row.", "The remaining notes are on the crystal's structure and ground state.", "Spin–orbit coupling takes the ground state's density of states at the Fermi level from 0.00 to 0.04 per eV per atom."]}, "run_times": {"this_property": ["HSE06 single point (8 atoms, 72 k-points): 12 s on 16 vCPUs (AMD EPYC).", "HSE06 single point, 7 runs (65 atoms, 4 k-points, charged cell): 51 to 66 s each on 32 vCPUs (AMD EPYC), summing to 6.7 min.", "r²SCAN single point (8 atoms, 72 k-points): 6 s on 4 vCPUs (AMD EPYC).", "r²SCAN single point, 6 runs (65 atoms, 75 k-points, charged cell): 2.2 to 3.8 min each on 16 vCPUs (AMD EPYC), summing to 17 min.", "The learned potential PET-MAD, relaxations and nudged elastic bands for an interstitial's hops, then single points of the smaller cell in PET-OMat (65 atoms, at least 2 paths, minima and saddles relaxed again with 321 atoms): 3.9 min on 16 vCPUs (AMD EPYC).", "The learned potential PET-MAD, finite-difference Hessian to precondition DFT's steps, 3 runs (65 atoms): 61 to 68 s each on 4 vCPUs (AMD EPYC), summing to 3.2 min.", "Together these used 9.3 vCPU-hours."]}}